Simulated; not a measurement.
{"formula": "CaYMo2O8", "space_group": "I-4", "property": "refractive index and optical absorption", "method": {"name": "r²SCAN+U by independent particles, moved to HSE06's gap, without excitons, local fields, phonons or spin–orbit coupling", "program": "dft", "known_error": "We have no test on magnets, and in our tests on 54 other crystals with direct gaps over 1.2 eV, it missed the refractive index measured below the gap by 3% on average."}, "notes": ["Those differ slightly, which adds to the error of any difference between the runs, and can by itself fail a check.", "In a magnet one shift for all transitions is crude, and those within an ion's own shell, which colour many such crystals, are missing.", "The onsets share the error of HSE06's gap. In our one test on a magnet of a 4d or 5d metal HSE06's gap was about 2 eV wider than the measured one, and in 44 magnetic insulators of 3d metals it missed by 0.7 eV on average.", "The remaining notes are on the crystal's structure and ground state.", "The gap in r²SCAN+U may be too narrow, but a U on Mo or W can also open a gap in a crystal that is really a metal.", "r²SCAN+U can choose the wrong magnetic order, or give one to a crystal that really has none.", "A U can give moments to a compound with one d electron that really has none, as it does the metal SrVO₃, and VO₂, whose ions really pair."], "caution": "Some of these results are doubtful; see the notes after them.", "structure": {"cell": {"a": 5.195, "c": 11.231}, "sites": [["Ca", "2a", 0, 0, 0], ["Y", "2c", 0, 0.5, 0.25], ["Mo", "2b", 0, 0, 0.5], ["Mo", "2d", 0, 0.5, 0.75], ["O", "8g", 0.1589, 0.2414, 0.4148], ["O", "8g", 0.1729, 0.7568, 0.8311]], "relaxed_in": "r²SCAN+U (U = 2.7 eV on Mo)", "starting_structure": "a calculated one from the Alexandria database"}, "values": {"refractive_index_at_long_wavelengths": 2.22, "electronic_permittivity": 4.93, "refractive_index_at_589_nm": 2.11, "refractive_index_at_589_nm_by_polarisation": {"across c": 2.18, "along c": 1.98}, "birefringence_at_long_wavelengths": 0.064, "birefringence_at_589_nm": 0.199, "abbe_number": null, "onset_of_direct_absorption_at_1_per_μm_eV": 1.62, "onset_above_band_gap_eV": 0.02, "onset_of_direct_absorption_at_10_per_μm_eV": 1.75, "direct_absorption_at_589_nm_per_μm": 1.4, "efficiency_of_an_ideal_solar_cell_0.5_μm_thick_by_direct_absorption_percent": 16.9}, "ground_state": {"method": "r²SCAN+U", "program": "dft", "energy_above_hull_meV_per_atom": 28, "magnetic_order": "antiferromagnetic"}, "notes_on_the_results": {"notes": ["Every transition is moved up by 0.34 eV, which makes the least direct gap 1.62 eV, as in HSE06. That is also its band gap, to within 0.02 eV.", "The transition across r²SCAN+U's least direct gap is weak: its Kane energy 2|p|²/m is 0.01 eV, as a mean over polarisations (0.02 across c and 0.00 along c). No transition at that point up to 3.0 eV higher has a mean Kane energy of 1 eV.", "The polarisations' onsets lie close together: their spread, from where one reaches 1 per μm to where all do, is 0.01 eV.", "Up to 9 eV, the mean ε₂, smoothed, has peaks of 1.5 at 1.8 eV, 4.7 at 6.3 eV and 6.6 at 8.2 eV.", "Light of 589 nm lies above the direct gap, so the index there is the real part of a complex one, which we haven't tested and which can change fast with the wavelength. The mean index rises by 0.1456 from 656 to 486 nm, for an Abbe number of 7.6, which doesn't count, since the crystal absorbs at or near those wavelengths.", "Sunlight (AM1.5G) offers 25.4 mA/cm² above the band gap of 1.60 eV, of which a film 500 nm thick on a mirror, with no reflection at its front, absorbs 14.2. With only the radiative loss of a perfect absorber with that gap, a film's efficiency would be 16.9%.", "The order of its spins splits polarisations that the given structure makes alike, so the spread of the onsets is unsure, and the birefringence may owe something to that order.", "HSE06 can hold up moments and open a false gap in a compound of a 4d or 5d metal that is really a metal, as many ruthenates and molybdates are."]}, "run_times": {"this_property": ["HSE06 single point with band energies (24 atoms, 24 k-points, bands at 5 k-points, spin-polarised): 1.9 min on 16 vCPUs (AMD EPYC).", "PBEsol+U single point, 2 runs (24 atoms, 12 k-points, spin-polarised): 18 to 19 s each on 4 vCPUs (AMD EPYC).", "PBEsol+U search for the lowest filling of the orbitals (24 atoms, 12 k-points, spin-polarised, light settings): 81 s on 4 vCPUs (AMD EPYC).", "HSE06 single point with band energies (24 atoms, 24 k-points, bands at 5 k-points, spin-polarised): 7.4 min on 16 vCPUs (AMD EPYC).", "r²SCAN+U single point with independent-particle optics, 2 runs (24 atoms, 128 k-points, spin-polarised): 2.2 min (1 k-point for the optics, 71 empty bands) and 34 min (108 empty bands) on 16 vCPUs (AMD EPYC).", "Together these used 12 vCPU-hours."]}}